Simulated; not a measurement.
{"formula": "BiSb3O9", "space_group": "P2_1/m", "property": "electric field gradients and quadrupole couplings", "method": {"name": "r²SCAN", "program": "dft", "known_error": "In our tests on 74 crystals, 83 quadrupole couplings of various elements lay typically 10% from the measured ones, and within 25% four times in five, though small ones can be far off."}, "notes": ["The gradients are for atoms at rest. Vzz is the tensor's principal value of largest size. A coupling is the size of eQVzz/h, for the isotope's tabulated quadrupole moment Q (Stone, IAEA, INDC(NDS)-0833, 2021, and for Bi arXiv:2503.19488). A site's number counts its element's sites in the structure's order. The gradients are calculated with harder PAW data than usual, which can change the gradients at elements other than Bi by about a tenth.", "Spin–orbit coupling is left out, which can move the gradients at and beside Bi and Sb. In our tests it moved some heavy elements' by next to nothing, and Bi's in Bi₂Se₃ by over half."], "caution": "Some of these results are doubtful; see the notes after them.", "structure": {"cell": {"a": 5.456, "b": 7.516, "c": 8.077, "beta": 93.85}, "sites": [["Bi", "2e", 0.0461, 0.25, 0.4316], ["Sb", "2a", 0, 0, 0], ["Sb", "4f", 0.4704, 0.0052, 0.6993], ["O", "2e", 0.1052, 0.25, 0.9909], ["O", "2e", 0.3519, 0.25, 0.6628], ["O", "2e", 0.4204, 0.25, 0.3072], ["O", "4f", 0.1514, 0.5555, 0.7826], ["O", "4f", 0.272, 0.5352, 0.4717], ["O", "4f", 0.3161, 0.5615, 0.1155]], "relaxed_in": "r²SCAN", "starting_structure": "a calculated one from the Alexandria database"}, "values": {"sites": {"Bi": {"Vzz_1e21_V_per_m2": -10.3, "asymmetry": 0.47, "Vzz_axis": "along a", "isotope": "209Bi", "quadrupole_coupling_size_MHz": 105, "highest_NQR_line_MHz": 17.1}, "Sb1": {"Vzz_1e21_V_per_m2": 11.0, "asymmetry": 0.63, "isotope": "121Sb", "quadrupole_coupling_size_MHz": 144, "highest_NQR_line_MHz": 40.6}, "Sb2": {"Vzz_1e21_V_per_m2": -8.43, "asymmetry": 0.21, "isotope": "121Sb", "quadrupole_coupling_size_MHz": 111, "highest_NQR_line_MHz": 32.9}, "O1": {"Vzz_1e21_V_per_m2": 15.3, "asymmetry": 0.28, "isotope": "17O", "quadrupole_coupling_size_MHz": 9.45, "highest_NQR_line_MHz": 2.79}, "O2": {"Vzz_1e21_V_per_m2": -10.7, "asymmetry": 0.92, "isotope": "17O", "quadrupole_coupling_size_MHz": 6.63, "highest_NQR_line_MHz": 1.77}, "O3": {"Vzz_1e21_V_per_m2": -11.5, "asymmetry": 0.78, "isotope": "17O", "quadrupole_coupling_size_MHz": 7.12, "highest_NQR_line_MHz": 1.95}, "O4": {"Vzz_1e21_V_per_m2": -11.6, "asymmetry": 0.81, "isotope": "17O", "quadrupole_coupling_size_MHz": 7.2, "highest_NQR_line_MHz": 1.96}, "O5": {"Vzz_1e21_V_per_m2": -5.96, "asymmetry": 0.94, "isotope": "17O", "quadrupole_coupling_size_MHz": 3.69, "highest_NQR_line_MHz": 0.985}, "O6": {"Vzz_1e21_V_per_m2": 14.9, "asymmetry": 0.35, "isotope": "17O", "quadrupole_coupling_size_MHz": 9.22, "highest_NQR_line_MHz": 2.7}}}, "ground_state": {"method": "r²SCAN", "program": "dft", "energy_above_hull_meV_per_atom": 2, "magnetic_order": "none"}, "notes_on_the_results": {"notes": ["By Löwdin's projections, Bi's p orbital along the axis of Vzz holds 0.51 electrons, and the two across it 0.49 each on average. These counts move charge from anions to cations, so they compare only between sites with like neighbours, and to about 0.03 electron. In our tests an imbalance of under 0.2 electron followed the gradient poorly.", "Where the asymmetry is near 1, Vzz's sign and axis say little.", "The remaining notes are on the crystal's structure and ground state.", "Without spin–orbit coupling, a wide gap in r²SCAN of an oxide of Bi is typically within about 10% of the measured edge of absorption."]}, "run_times": {"this_property": ["r²SCAN single point with electric field gradients (26 atoms, 126 k-points, 800 eV cutoff): 38 s on 16 vCPUs (AMD EPYC).", "r²SCAN single point (26 atoms, 126 k-points): 20 s on 16 vCPUs (AMD EPYC).", "Together these used 15 vCPU-minutes."]}}